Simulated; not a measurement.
{"material": "amorphous Tb₀.₇Hf₀.₃O₁N₀.₄₃ on 4H-SiC", "family": "amorphous insulators on GaN and silicon carbide", "design": {"channel": "4H-SiC", "host": "Tb", "guest": "Hf", "share": 0.3, "nitrogen": 0.3}, "what": "one periodic stack of amorphous Tb₀.₇Hf₀.₃O₁N₀.₄₃ and 4H-SiC(0001), with two interfaces", "formula": "Hf12Tb28C120H24N20O48Si120", "method": "Quenched from the melt with the learned potential PET-MAD, and partly relaxed in r²SCAN (our DFT code) with the channel's inner planes held. The barriers use this stack's line-up, HSE06 edges for the channel, and dielectric-dependent PBE0 edges for the vibrating glass. The channel is two mirrored halves, whose backs are capped with hydrogen and face each other across a gap.", "check_against_measurements": {"summary": "Barriers for holes were compared with 18 photoemission values from three groups, mostly of simple oxides on GaN. A change of insulator within one group's values was 0.63 eV off, against 1.03 eV for predicting no change, but among the metal oxides alone it was hardly better than predicting no change. Barriers for electrons failed the same check (1.6 eV off, no better than no change), and oxynitrides, the interface's own dipole and the other properties are unchecked.", "properties": {"barrier for holes": {"bar": "missed, with an error in a change of 0.63 eV, where 0.5 was allowed and predicting no change gives 1.03", "least_change_taken_as_resolved": "0.65 eV"}}, "failed": {"barrier for electrons": "an error in a change of 1.63 eV, against a bar of 0.50 and 1.60 for predicting no change"}}, "known_limit": "Against 12 measured cases on GaN and SiC, ten of this method's conduction edges were within about 0.8 eV, as often high as low. MgO's was about 3 eV too low, and that of an oxide of Al and Ti 1.5 eV too high. So a change in the barrier for electrons between insulators was no better than predicting none. Where our DFT code holds a lanthanide's 4f shell in the core, it uses pslibrary's PAW files with an added f projector. That projector was set by agreement with VASP, so a repeat in VASP isn't wholly independent.", "caveats": ["The learned potential treated Tb as Y. DFT has Tb with its 4f shell in the core, so the edges leave out any 4f levels.", "By our own rule, a cell is partly crystallised if its cations' strongest Bragg peak is over half a perfect crystal's. Glassy ones have 0.15 to 0.4 of it, and some lie between.", "The hybrid's gaps of these glasses can miss those of real films by about 2 eV either way. Silica's is 9.9 eV against a measured 8.9 (Afanas'ev and Stesmans, 2000), and MgO's barriers on GaN are 2.3 eV for holes and 0.1 for electrons, against a measured 1.2 and 2.8 (Supardan and colleagues, 2019)."], "quench_ps": 13.8, "partly_crystallised": false, "strongest_bragg_peak_of_the_cations": 0.366, "barriers_ev": {"electrons": 0.515, "holes": 0.175}, "r2scan_gap_at_one_k_point_ev": 0.898, "largest_force_left_ev_angstrom": 0.061, "structure_from_learned_potential": {"lattice_angstrom": [[9.228, 5.328, 0.0], [-9.228, 5.328, 0.0], [0.0, 0.0, 46.196]], "sites_fractional": [["Si", 0.9987, 0.503, 0.5895], ["Si", 0.1594, 0.8242, 0.5978], ["Si", 0.001, 0.0034, 0.5914], ["Si", 0.1672, 0.3311, 0.5918], ["Si", 0.3257, 0.6577, 0.5955], ["Si", 0.331, 0.1655, 0.5933], ["Si", 0.4978, 0.5001, 0.5929], ["Si", 0.6666, 0.8393, 0.5934], ["Si", 0.4961, 0.9995, 0.5976], ["Si", 0.6638, 0.3375, 0.593], ["Si", 0.8292, 0.6686, 0.5939], ["Si", 0.8323, 0.1746, 0.5934], ["C", 0.1661, 0.6684, 0.5795], ["C", 0.3279, 0.9955, 0.5819], ["C", 0.1672, 0.1667, 0.5781], ["C", 0.3323, 0.498, 0.5791], ["C", 0.4958, 0.8318, 0.5815], ["C", 0.4967, 0.3334, 0.5793], ["C", 0.6644, 0.6693, 0.58], ["C", 0.8331, 0.0057, 0.5796], ["C", 0.6633, 0.1679, 0.5805], ["C", 0.8312, 0.5033, 0.5792], ["C", 0.9982, 0.8323, 0.5807], ["C", 0.0007, 0.3352, 0.5792], ["Si", 0.1673, 0.6681, 0.5388], ["Si", 0.332, 0.9983, 0.5402], ["Si", 0.1673, 0.1667, 0.5381], ["Si", 0.3335, 0.5001, 0.5386], ["Si", 0.4988, 0.8332, 0.54], ["Si", 0.4989, 0.3328, 0.5387], ["Si", 0.6661, 0.6673, 0.5389], ["Si", 0.8328, 0.001, 0.5387], ["Si", 0.6652, 0.1659, 0.5394], ["Si", 0.8332, 0.5008, 0.5383], ["Si", 0.0004, 0.8329, 0.5394], ["Si", 0.0001, 0.3337, 0.5382], ["C", 0.1667, 0.5, 0.5252], ["C", 0.3333, 0.8333, 0.5252], ["C", 0.1667, 1.0, 0.5252], ["C", 0.3333, 0.3333, 0.5252], ["C", 0.5, 0.6667, 0.5252], ["C", 0.5, 0.1667, 0.5252], ["C", 0.6667, 0.5, 0.5252], ["C", 0.8333, 0.8333, 0.5252], ["C", 0.6667, 1.0, 0.5252], ["C", 0.8333, 0.3333, 0.5252], ["C", 0.0, 0.6667, 0.5252], ["C", 0.0, 0.1667, 0.5252], ["Si", 0.1667, 0.5, 0.4842], ["Si", 0.3333, 0.8333, 0.4842], ["Si", 0.1667, 1.0, 0.4842], ["Si", 0.3333, 0.3333, 0.4842], ["Si", 0.5, 0.6667, 0.4842], ["Si", 0.5, 0.1667, 0.4842], ["Si", 0.6667, 0.5, 0.4842], ["Si", 0.8333, 0.8333, 0.4842], ["Si", 0.6667, 1.0, 0.4842], ["Si", 0.8333, 0.3333, 0.4842], ["Si", 0.0, 0.6667, 0.4842], ["Si", 0.0, 0.1667, 0.4842], ["C", 0.1667, 0.6667, 0.4706], ["C", 0.3333, 0.0, 0.4706], ["C", 0.1667, 0.1667, 0.4706], ["C", 0.3333, 0.5, 0.4706], ["C", 0.5, 0.8333, 0.4706], ["C", 0.5, 0.3333, 0.4706], ["C", 0.6667, 0.6667, 0.4706], ["C", 0.8333, 0.0, 0.4706], ["C", 0.6667, 0.1667, 0.4706], ["C", 0.8333, 0.5, 0.4706], ["C", 0.0, 0.8333, 0.4706], ["C", 0.0, 0.3333, 0.4706], ["Si", 0.1667, 0.6667, 0.4297], ["Si", 0.3333, 0.0, 0.4297], ["Si", 0.1667, 0.1667, 0.4297], ["Si", 0.3333, 0.5, 0.4297], ["Si", 0.5, 0.8333, 0.4297], ["Si", 0.5, 0.3333, 0.4297], ["Si", 0.6667, 0.6667, 0.4297], ["Si", 0.8333, 0.0, 0.4297], ["Si", 0.6667, 0.1667, 0.4297], ["Si", 0.8333, 0.5, 0.4297], ["Si", 0.0, 0.8333, 0.4297], ["Si", 0.0, 0.3333, 0.4297], ["C", 1.0, 0.5, 0.4162], ["C", 0.1667, 0.8333, 0.4162], ["C", 0.0, 0.0, 0.4162], ["C", 0.1667, 0.3333, 0.4162], ["C", 0.3333, 0.6667, 0.4162], ["C", 0.3333, 0.1667, 0.4162], ["C", 0.5, 0.5, 0.4162], ["C", 0.6667, 0.8333, 0.4162], ["C", 0.5, 1.0, 0.4162], ["C", 0.6667, 0.3333, 0.4162], ["C", 0.8333, 0.6667, 0.4162], ["C", 0.8333, 0.1667, 0.4162], ["Si", 1.0, 0.5, 0.3752], ["Si", 0.1667, 0.8333, 0.3752], ["Si", 0.0, 0.0, 0.3752], ["Si", 0.1667, 0.3333, 0.3752], ["Si", 0.3333, 0.6667, 0.3752], ["Si", 0.3333, 0.1667, 0.3752], ["Si", 0.5, 0.5, 0.3752], ["Si", 0.6667, 0.8333, 0.3752], ["Si", 0.5, 1.0, 0.3752], ["Si", 0.6667, 0.3333, 0.3752], ["Si", 0.8333, 0.6667, 0.3752], ["Si", 0.8333, 0.1667, 0.3752], ["C", 0.1667, 0.6667, 0.3615], ["C", 0.3333, 0.0, 0.3615], ["C", 0.1667, 0.1667, 0.3615], ["C", 0.3333, 0.5, 0.3615], ["C", 0.5, 0.8333, 0.3615], ["C", 0.5, 0.3333, 0.3615], ["C", 0.6667, 0.6667, 0.3615], ["C", 0.8333, 0.0, 0.3615], ["C", 0.6667, 0.1667, 0.3615], ["C", 0.8333, 0.5, 0.3615], ["C", 0.0, 0.8333, 0.3615], ["C", 0.0, 0.3333, 0.3615], ["H", 0.1667, 0.6667, 0.3384], ["H", 0.3333, 0.0, 0.3384], ["H", 0.1667, 0.1667, 0.3384], ["H", 0.3333, 0.5, 0.3384], ["H", 0.5, 0.8333, 0.3384], ["H", 0.5, 0.3333, 0.3384], ["H", 0.6667, 0.6667, 0.3384], ["H", 0.8333, 0.0, 0.3384], ["H", 0.6667, 0.1667, 0.3384], ["H", 0.8333, 0.5, 0.3384], ["H", 0.0, 0.8333, 0.3384], ["H", 0.0, 0.3333, 0.3384], ["Si", 0.0006, 0.4986, 0.998], ["Si", 0.1666, 0.8296, 0.0], ["Si", 0.0055, 0.9978, 0.0001], ["Si", 0.1664, 0.335, 0.9972], ["Si", 0.3356, 0.6651, 0.0], ["Si", 0.3321, 0.1672, 0.0075], ["Si", 0.4997, 0.4989, 0.998], ["Si", 0.6708, 0.8356, 0.0074], ["Si", 0.5027, 0.0055, 0.9997], ["Si", 0.6716, 0.3339, 0.9978], ["Si", 0.8368, 0.6684, 0.9981], ["Si", 0.8302, 0.1618, 0.999], ["C", 0.1692, 0.6653, 0.0132], ["C", 0.3331, 0.999, 0.0135], ["C", 0.1673, 0.1695, 0.0143], ["C", 0.3353, 0.4994, 0.0127], ["C", 0.5018, 0.8366, 0.0131], ["C", 0.5031, 0.3343, 0.0124], ["C", 0.6669, 0.6649, 0.0126], ["C", 0.838, 0.9999, 0.0147], ["C", 0.6667, 0.1678, 0.0134], ["C", 0.8339, 0.5008, 0.0124], ["C", 0.0019, 0.8301, 0.0138], ["C", 0.9988, 0.3314, 0.0126], ["Si", 0.1661, 0.6653, 0.0542], ["Si", 0.333, 0.9995, 0.0553], ["Si", 0.1663, 0.1676, 0.0552], ["Si", 0.3328, 0.4994, 0.0539], ["Si", 0.5001, 0.8341, 0.0551], ["Si", 0.5011, 0.3341, 0.0547], ["Si", 0.6669, 0.6659, 0.0548], ["Si", 0.8346, 0.0006, 0.0554], ["Si", 0.6674, 0.1678, 0.0542], ["Si", 0.8341, 0.5, 0.0536], ["Si", 0.0001, 0.8319, 0.0544], ["Si", 0.9999, 0.3336, 0.0535], ["C", 0.1667, 0.5, 0.068], ["C", 0.3333, 0.8333, 0.068], ["C", 0.1667, 1.0, 0.068], ["C", 0.3333, 0.3333, 0.068], ["C", 0.5, 0.6667, 0.068], ["C", 0.5, 0.1667, 0.068], ["C", 0.6667, 0.5, 0.068], ["C", 0.8333, 0.8333, 0.068], ["C", 0.6667, 1.0, 0.068], ["C", 0.8333, 0.3333, 0.068], ["C", 0.0, 0.6667, 0.068], ["C", 0.0, 0.1667, 0.068], ["Si", 0.1667, 0.5, 0.109], ["Si", 0.3333, 0.8333, 0.109], ["Si", 0.1667, 1.0, 0.109], ["Si", 0.3333, 0.3333, 0.109], ["Si", 0.5, 0.6667, 0.109], ["Si", 0.5, 0.1667, 0.109], ["Si", 0.6667, 0.5, 0.109], ["Si", 0.8333, 0.8333, 0.109], ["Si", 0.6667, 1.0, 0.109], ["Si", 0.8333, 0.3333, 0.109], ["Si", 0.0, 0.6667, 0.109], ["Si", 0.0, 0.1667, 0.109], ["C", 0.1667, 0.6667, 0.1227], ["C", 0.3333, 0.0, 0.1227], ["C", 0.1667, 0.1667, 0.1227], ["C", 0.3333, 0.5, 0.1227], ["C", 0.5, 0.8333, 0.1227], ["C", 0.5, 0.3333, 0.1227], ["C", 0.6667, 0.6667, 0.1227], ["C", 0.8333, 0.0, 0.1227], ["C", 0.6667, 0.1667, 0.1227], ["C", 0.8333, 0.5, 0.1227], ["C", 0.0, 0.8333, 0.1227], ["C", 0.0, 0.3333, 0.1227], ["Si", 0.1667, 0.6667, 0.1635], ["Si", 0.3333, 0.0, 0.1635], ["Si", 0.1667, 0.1667, 0.1635], ["Si", 0.3333, 0.5, 0.1635], ["Si", 0.5, 0.8333, 0.1635], ["Si", 0.5, 0.3333, 0.1635], ["Si", 0.6667, 0.6667, 0.1635], ["Si", 0.8333, 0.0, 0.1635], ["Si", 0.6667, 0.1667, 0.1635], ["Si", 0.8333, 0.5, 0.1635], ["Si", 0.0, 0.8333, 0.1635], ["Si", 0.0, 0.3333, 0.1635], ["C", 1.0, 0.5, 0.177], ["C", 0.1667, 0.8333, 0.177], ["C", 0.0, 0.0, 0.177], ["C", 0.1667, 0.3333, 0.177], ["C", 0.3333, 0.6667, 0.177], ["C", 0.3333, 0.1667, 0.177], ["C", 0.5, 0.5, 0.177], ["C", 0.6667, 0.8333, 0.177], ["C", 0.5, 1.0, 0.177], ["C", 0.6667, 0.3333, 0.177], ["C", 0.8333, 0.6667, 0.177], ["C", 0.8333, 0.1667, 0.177], ["Si", 1.0, 0.5, 0.218], ["Si", 0.1667, 0.8333, 0.218], ["Si", 0.0, 0.0, 0.218], ["Si", 0.1667, 0.3333, 0.218], ["Si", 0.3333, 0.6667, 0.218], ["Si", 0.3333, 0.1667, 0.218], ["Si", 0.5, 0.5, 0.218], ["Si", 0.6667, 0.8333, 0.218], ["Si", 0.5, 1.0, 0.218], ["Si", 0.6667, 0.3333, 0.218], ["Si", 0.8333, 0.6667, 0.218], ["Si", 0.8333, 0.1667, 0.218], ["C", 0.1667, 0.6667, 0.2317], ["C", 0.3333, 0.0, 0.2317], ["C", 0.1667, 0.1667, 0.2317], ["C", 0.3333, 0.5, 0.2317], ["C", 0.5, 0.8333, 0.2317], ["C", 0.5, 0.3333, 0.2317], ["C", 0.6667, 0.6667, 0.2317], ["C", 0.8333, 0.0, 0.2317], ["C", 0.6667, 0.1667, 0.2317], ["C", 0.8333, 0.5, 0.2317], ["C", 0.0, 0.8333, 0.2317], ["C", 0.0, 0.3333, 0.2317], ["H", 0.1667, 0.6667, 0.2548], ["H", 0.3333, 0.0, 0.2548], ["H", 0.1667, 0.1667, 0.2548], ["H", 0.3333, 0.5, 0.2548], ["H", 0.5, 0.8333, 0.2548], ["H", 0.5, 0.3333, 0.2548], ["H", 0.6667, 0.6667, 0.2548], ["H", 0.8333, 0.0, 0.2548], ["H", 0.6667, 0.1667, 0.2548], ["H", 0.8333, 0.5, 0.2548], ["H", 0.0, 0.8333, 0.2548], ["H", 0.0, 0.3333, 0.2548], ["N", 0.9126, 0.6323, 0.9051], ["Tb", 0.1523, 0.9913, 0.6561], ["N", 0.4917, 0.7121, 0.6869], ["Tb", 0.6636, 0.163, 0.9308], ["O", 0.889, 0.4276, 0.6741], ["N", 0.8357, 0.9503, 0.8553], ["O", 0.2402, 0.8386, 0.7819], ["Hf", 0.5842, 0.7515, 0.7759], ["N", 0.4967, 0.0046, 0.6344], ["Tb", 0.0148, 0.8431, 0.9334], ["N", 0.9402, 0.8985, 0.681], ["O", 0.5017, 0.8544, 0.8012], ["N", 0.3731, 0.3969, 0.7291], ["O", 0.267, 0.6443, 0.9096], ["Tb", 0.0896, 0.4507, 0.6524], ["N", 0.4518, 0.2037, 0.7727], ["O", 0.9166, 0.7348, 0.8216], ["O", 0.5309, 0.9229, 0.9125], ["Tb", 0.2066, 0.7612, 0.7362], ["Tb", 0.4081, 0.1422, 0.7251], ["O", 0.9424, 0.0006, 0.9101], ["O", 0.418, 0.5768, 0.8064], ["N", 0.8574, 0.2183, 0.7957], ["Hf", 0.162, 0.2417, 0.7195], ["O", 0.688, 0.8559, 0.6292], ["O", 0.0692, 0.5419, 0.7916], ["Hf", 0.3346, 0.5687, 0.7122], ["O", 0.1606, 0.3172, 0.6272], ["Tb", 0.3778, 0.5123, 0.8572], ["Tb", 0.0194, 0.5019, 0.9179], ["O", 0.8145, 0.6635, 0.6294], ["O", 0.7465, 0.0996, 0.6874], ["O", 0.7781, 0.4192, 0.7501], ["O", 0.1456, 0.3756, 0.8431], ["N", 0.3897, 0.7046, 0.7488], ["O", 0.6511, 0.5989, 0.7697], ["Tb", 0.0212, 0.714, 0.8604], ["Tb", 0.5757, 0.9217, 0.7158], ["Hf", 0.9852, 0.3824, 0.8236], ["O", 0.7176, 0.8537, 0.737], ["O", 0.4859, 0.0027, 0.9643], ["Tb", 0.3376, 0.0235, 0.8131], ["O", 0.7443, 0.6242, 0.6947], ["Hf", 0.2879, 0.694, 0.8011], ["O", 0.5132, 0.7753, 0.8621], ["O", 0.8347, 0.6758, 0.963], ["O", 0.9327, 0.2668, 0.9108], ["N", 0.1594, 0.0482, 0.8391], ["Tb", 0.6818, 0.5018, 0.9268], ["Tb", 0.8892, 0.6025, 0.7832], ["O", 0.3522, 0.6774, 0.9645], ["Tb", 0.8563, 0.0311, 0.6559], ["Tb", 0.6546, 0.2068, 0.6569], ["O", 0.3215, 0.1715, 0.629], ["Hf", 0.9474, 0.9325, 0.8229], ["N", 0.5928, 0.2901, 0.8999], ["O", 0.3673, 0.9341, 0.7087], ["N", 0.1722, 0.3655, 0.6863], ["O", 0.2658, 0.331, 0.8938], ["Tb", 0.685, 0.3199, 0.8537], ["O", 0.0102, 0.018, 0.6265], ["O", 0.8451, 0.1981, 0.6291], ["Hf", 0.9855, 0.1528, 0.943], ["O", 0.0226, 0.0396, 0.7415], ["Tb", 0.3568, 0.1884, 0.8787], ["O", 0.4653, 0.3655, 0.8452], ["Tb", 0.0067, 0.1753, 0.8732], ["N", 0.0196, 0.0036, 0.9648], ["N", 0.8093, 0.1307, 0.9634], ["O", 0.4977, 0.5003, 0.6289], ["Tb", 0.6879, 0.8366, 0.8934], ["O", 0.9174, 0.4917, 0.8486], ["Hf", 0.6647, 0.2381, 0.7798], ["N", 0.2948, 0.6233, 0.631], ["O", 0.003, 0.2742, 0.7381], ["O", 0.5623, 0.6047, 0.9044], ["O", 0.98, 0.7314, 0.7396], ["N", 0.1372, 0.7958, 0.6358], ["Tb", 0.9266, 0.6439, 0.6656], ["N", 0.7901, 0.9193, 0.7927], ["Tb", 0.6944, 0.0124, 0.8272], ["Tb", 0.4923, 0.4088, 0.7973], ["O", 0.8336, 0.2193, 0.8539], ["O", 0.5959, 0.2815, 0.7008], ["O", 0.1839, 0.6321, 0.6961], ["O", 0.1809, 0.8305, 0.9644], ["O", 0.5831, 0.1422, 0.8184], ["Tb", 0.3287, 0.3399, 0.6573], ["N", 0.2332, 0.7282, 0.8417], ["O", 0.0038, 0.5078, 0.9632], ["O", 0.4251, 0.0337, 0.8603], ["O", 0.5084, 0.4972, 0.963], ["N", 0.683, 0.1089, 0.7472], ["Tb", 0.8369, 0.3071, 0.7165], ["O", 0.7067, 0.4211, 0.8062], ["N", 0.167, 0.3324, 0.9607], ["O", 0.2383, 0.8798, 0.9065], ["Hf", 0.8573, 0.0938, 0.763], ["Tb", 0.3486, 0.802, 0.6591], ["Tb", 0.6209, 0.4759, 0.728], ["O", 0.6675, 0.3595, 0.6273], ["Hf", 0.3423, 0.8291, 0.9381], ["O", 0.6697, 0.3312, 0.9625], ["Tb", 0.6382, 0.6765, 0.658], ["Hf", 0.8953, 0.8475, 0.7226], ["O", 0.2551, 0.1492, 0.6923], ["Tb", 0.346, 0.4928, 0.9319], ["Hf", 0.3719, 0.84, 0.874]]}, "structure_after_r2scan": {"lattice_angstrom": [[9.228, 5.328, 0.0], [-9.228, 5.328, 0.0], [0.0, 0.0, 46.196]], "sites_fractional": [["Si", 0.9996, 0.5024, 0.5844], ["Si", 0.1567, 0.8201, 0.5972], ["Si", 0.0008, 0.002, 0.5912], ["Si", 0.1703, 0.3308, 0.5911], ["Si", 0.3269, 0.6546, 0.5955], ["Si", 0.3313, 0.1648, 0.5931], ["Si", 0.4979, 0.4987, 0.5935], ["Si", 0.6679, 0.8395, 0.5941], ["Si", 0.4939, 0.9964, 0.5974], ["Si", 0.6635, 0.3349, 0.5931], ["Si", 0.8282, 0.6685, 0.5935], ["Si", 0.8314, 0.1719, 0.5934], ["C", 0.1676, 0.667, 0.579], ["C", 0.3265, 0.9937, 0.5818], ["C", 0.1673, 0.1653, 0.5778], ["C", 0.3338, 0.4974, 0.5787], ["C", 0.496, 0.8303, 0.5817], ["C", 0.4975, 0.3326, 0.5795], ["C", 0.6635, 0.6682, 0.5801], ["C", 0.8335, 0.005, 0.5796], ["C", 0.6628, 0.166, 0.5805], ["C", 0.8316, 0.5021, 0.5793], ["C", 0.9974, 0.8308, 0.5803], ["C", 0.0009, 0.3345, 0.5793], ["Si", 0.1681, 0.6683, 0.5381], ["Si", 0.3315, 0.9982, 0.5402], ["Si", 0.1678, 0.1665, 0.5381], ["Si", 0.3346, 0.5001, 0.5386], ["Si", 0.4992, 0.8326, 0.5402], ["Si", 0.4988, 0.3325, 0.5389], ["Si", 0.6656, 0.6674, 0.5392], ["Si", 0.8323, 0.0006, 0.5389], ["Si", 0.6646, 0.165, 0.5395], ["Si", 0.8326, 0.5006, 0.5378], ["Si", 0.0002, 0.833, 0.5393], ["Si", 0.0003, 0.3331, 0.5376], ["C", 0.1667, 0.5, 0.5252], ["C", 0.3333, 0.8333, 0.5252], ["C", 0.1667, 1.0, 0.5252], ["C", 0.3333, 0.3333, 0.5252], ["C", 0.5, 0.6667, 0.5252], ["C", 0.5, 0.1667, 0.5252], ["C", 0.6667, 0.5, 0.5252], ["C", 0.8333, 0.8333, 0.5252], ["C", 0.6667, 1.0, 0.5252], ["C", 0.8333, 0.3333, 0.5252], ["C", 0.0, 0.6667, 0.5252], ["C", 0.0, 0.1667, 0.5252], ["Si", 0.1667, 0.5, 0.4842], ["Si", 0.3333, 0.8333, 0.4842], ["Si", 0.1667, 1.0, 0.4842], ["Si", 0.3333, 0.3333, 0.4842], ["Si", 0.5, 0.6667, 0.4842], ["Si", 0.5, 0.1667, 0.4842], ["Si", 0.6667, 0.5, 0.4842], ["Si", 0.8333, 0.8333, 0.4842], ["Si", 0.6667, 1.0, 0.4842], ["Si", 0.8333, 0.3333, 0.4842], ["Si", 0.0, 0.6667, 0.4842], ["Si", 0.0, 0.1667, 0.4842], ["C", 0.1667, 0.6667, 0.4706], ["C", 0.3333, 0.0, 0.4706], ["C", 0.1667, 0.1667, 0.4706], ["C", 0.3333, 0.5, 0.4706], ["C", 0.5, 0.8333, 0.4706], ["C", 0.5, 0.3333, 0.4706], ["C", 0.6667, 0.6667, 0.4706], ["C", 0.8333, 0.0, 0.4706], ["C", 0.6667, 0.1667, 0.4706], ["C", 0.8333, 0.5, 0.4706], ["C", 0.0, 0.8333, 0.4706], ["C", 0.0, 0.3333, 0.4706], ["Si", 0.1667, 0.6667, 0.4297], ["Si", 0.3333, 0.0, 0.4297], ["Si", 0.1667, 0.1667, 0.4297], ["Si", 0.3333, 0.5, 0.4297], ["Si", 0.5, 0.8333, 0.4297], ["Si", 0.5, 0.3333, 0.4297], ["Si", 0.6667, 0.6667, 0.4297], ["Si", 0.8333, 0.0, 0.4297], ["Si", 0.6667, 0.1667, 0.4297], ["Si", 0.8333, 0.5, 0.4297], ["Si", 0.0, 0.8333, 0.4297], ["Si", 0.0, 0.3333, 0.4297], ["C", 1.0, 0.5, 0.4162], ["C", 0.1667, 0.8333, 0.4162], ["C", 0.0, 0.0, 0.4162], ["C", 0.1667, 0.3333, 0.4162], ["C", 0.3333, 0.6667, 0.4162], ["C", 0.3333, 0.1667, 0.4162], ["C", 0.5, 0.5, 0.4162], ["C", 0.6667, 0.8333, 0.4162], ["C", 0.5, 1.0, 0.4162], ["C", 0.6667, 0.3333, 0.4162], ["C", 0.8333, 0.6667, 0.4162], ["C", 0.8333, 0.1667, 0.4162], ["Si", 1.0, 0.5, 0.3752], ["Si", 0.1667, 0.8333, 0.3752], ["Si", 0.0, 0.0, 0.3752], ["Si", 0.1667, 0.3333, 0.3752], ["Si", 0.3333, 0.6667, 0.3752], ["Si", 0.3333, 0.1667, 0.3752], ["Si", 0.5, 0.5, 0.3752], ["Si", 0.6667, 0.8333, 0.3752], ["Si", 0.5, 1.0, 0.3752], ["Si", 0.6667, 0.3333, 0.3752], ["Si", 0.8333, 0.6667, 0.3752], ["Si", 0.8333, 0.1667, 0.3752], ["C", 0.1667, 0.6667, 0.3615], ["C", 0.3333, 0.0, 0.3615], ["C", 0.1667, 0.1667, 0.3615], ["C", 0.3333, 0.5, 0.3615], ["C", 0.5, 0.8333, 0.3615], ["C", 0.5, 0.3333, 0.3615], ["C", 0.6667, 0.6667, 0.3615], ["C", 0.8333, 0.0, 0.3615], ["C", 0.6667, 0.1667, 0.3615], ["C", 0.8333, 0.5, 0.3615], ["C", 0.0, 0.8333, 0.3615], ["C", 0.0, 0.3333, 0.3615], ["H", 0.1667, 0.6667, 0.3384], ["H", 0.3333, 0.0, 0.3384], ["H", 0.1667, 0.1667, 0.3384], ["H", 0.3333, 0.5, 0.3384], ["H", 0.5, 0.8333, 0.3384], ["H", 0.5, 0.3333, 0.3384], ["H", 0.6667, 0.6667, 0.3384], ["H", 0.8333, 0.0, 0.3384], ["H", 0.6667, 0.1667, 0.3384], ["H", 0.8333, 0.5, 0.3384], ["H", 0.0, 0.8333, 0.3384], ["H", 0.0, 0.3333, 0.3384], ["Si", 0.0001, 0.4986, 0.9971], ["Si", 0.1666, 0.8301, 0.0001], ["Si", 0.006, 0.9982, 0.0005], ["Si", 0.1665, 0.3345, 0.9976], ["Si", 0.3351, 0.6652, 0.9998], ["Si", 0.3318, 0.1674, 0.0072], ["Si", 0.4995, 0.4997, 0.9982], ["Si", 0.671, 0.8365, 0.0071], ["Si", 0.5027, 0.0056, 1.0], ["Si", 0.6714, 0.3338, 0.998], ["Si", 0.8364, 0.6691, 0.9982], ["Si", 0.8308, 0.1615, 0.9995], ["C", 0.1686, 0.6651, 0.013], ["C", 0.3332, 0.9995, 0.0137], ["C", 0.1678, 0.1697, 0.0147], ["C", 0.3352, 0.5001, 0.0129], ["C", 0.5015, 0.8362, 0.0132], ["C", 0.5027, 0.3344, 0.0125], ["C", 0.6669, 0.6658, 0.0128], ["C", 0.8379, 0.9996, 0.0151], ["C", 0.6669, 0.1677, 0.0136], ["C", 0.8343, 0.5012, 0.0123], ["C", 0.002, 0.8303, 0.014], ["C", 0.999, 0.3324, 0.0126], ["Si", 0.1656, 0.6649, 0.0539], ["Si", 0.3329, 0.9997, 0.0552], ["Si", 0.1664, 0.1675, 0.0552], ["Si", 0.3327, 0.4995, 0.0538], ["Si", 0.5002, 0.834, 0.055], ["Si", 0.5006, 0.3339, 0.0546], ["Si", 0.6668, 0.6662, 0.0547], ["Si", 0.8346, 0.0002, 0.0554], ["Si", 0.6674, 0.1677, 0.0542], ["Si", 0.8344, 0.5, 0.0534], ["Si", 0.0001, 0.8317, 0.0543], ["Si", 0.9998, 0.3339, 0.0534], ["C", 0.1667, 0.5, 0.068], ["C", 0.3333, 0.8333, 0.068], ["C", 0.1667, 1.0, 0.068], ["C", 0.3333, 0.3333, 0.068], ["C", 0.5, 0.6667, 0.068], ["C", 0.5, 0.1667, 0.068], ["C", 0.6667, 0.5, 0.068], ["C", 0.8333, 0.8333, 0.068], ["C", 0.6667, 1.0, 0.068], ["C", 0.8333, 0.3333, 0.068], ["C", 0.0, 0.6667, 0.068], ["C", 0.0, 0.1667, 0.068], ["Si", 0.1667, 0.5, 0.109], ["Si", 0.3333, 0.8333, 0.109], ["Si", 0.1667, 1.0, 0.109], ["Si", 0.3333, 0.3333, 0.109], ["Si", 0.5, 0.6667, 0.109], ["Si", 0.5, 0.1667, 0.109], ["Si", 0.6667, 0.5, 0.109], ["Si", 0.8333, 0.8333, 0.109], ["Si", 0.6667, 1.0, 0.109], ["Si", 0.8333, 0.3333, 0.109], ["Si", 0.0, 0.6667, 0.109], ["Si", 0.0, 0.1667, 0.109], ["C", 0.1667, 0.6667, 0.1227], ["C", 0.3333, 0.0, 0.1227], ["C", 0.1667, 0.1667, 0.1227], ["C", 0.3333, 0.5, 0.1227], ["C", 0.5, 0.8333, 0.1227], ["C", 0.5, 0.3333, 0.1227], ["C", 0.6667, 0.6667, 0.1227], ["C", 0.8333, 0.0, 0.1227], ["C", 0.6667, 0.1667, 0.1227], ["C", 0.8333, 0.5, 0.1227], ["C", 0.0, 0.8333, 0.1227], ["C", 0.0, 0.3333, 0.1227], ["Si", 0.1667, 0.6667, 0.1635], ["Si", 0.3333, 0.0, 0.1635], ["Si", 0.1667, 0.1667, 0.1635], ["Si", 0.3333, 0.5, 0.1635], ["Si", 0.5, 0.8333, 0.1635], ["Si", 0.5, 0.3333, 0.1635], ["Si", 0.6667, 0.6667, 0.1635], ["Si", 0.8333, 0.0, 0.1635], ["Si", 0.6667, 0.1667, 0.1635], ["Si", 0.8333, 0.5, 0.1635], ["Si", 0.0, 0.8333, 0.1635], ["Si", 0.0, 0.3333, 0.1635], ["C", 1.0, 0.5, 0.177], ["C", 0.1667, 0.8333, 0.177], ["C", 0.0, 0.0, 0.177], ["C", 0.1667, 0.3333, 0.177], ["C", 0.3333, 0.6667, 0.177], ["C", 0.3333, 0.1667, 0.177], ["C", 0.5, 0.5, 0.177], ["C", 0.6667, 0.8333, 0.177], ["C", 0.5, 1.0, 0.177], ["C", 0.6667, 0.3333, 0.177], ["C", 0.8333, 0.6667, 0.177], ["C", 0.8333, 0.1667, 0.177], ["Si", 1.0, 0.5, 0.218], ["Si", 0.1667, 0.8333, 0.218], ["Si", 0.0, 0.0, 0.218], ["Si", 0.1667, 0.3333, 0.218], ["Si", 0.3333, 0.6667, 0.218], ["Si", 0.3333, 0.1667, 0.218], ["Si", 0.5, 0.5, 0.218], ["Si", 0.6667, 0.8333, 0.218], ["Si", 0.5, 1.0, 0.218], ["Si", 0.6667, 0.3333, 0.218], ["Si", 0.8333, 0.6667, 0.218], ["Si", 0.8333, 0.1667, 0.218], ["C", 0.1667, 0.6667, 0.2317], ["C", 0.3333, 0.0, 0.2317], ["C", 0.1667, 0.1667, 0.2317], ["C", 0.3333, 0.5, 0.2317], ["C", 0.5, 0.8333, 0.2317], ["C", 0.5, 0.3333, 0.2317], ["C", 0.6667, 0.6667, 0.2317], ["C", 0.8333, 0.0, 0.2317], ["C", 0.6667, 0.1667, 0.2317], ["C", 0.8333, 0.5, 0.2317], ["C", 0.0, 0.8333, 0.2317], ["C", 0.0, 0.3333, 0.2317], ["H", 0.1667, 0.6667, 0.2548], ["H", 0.3333, 0.0, 0.2548], ["H", 0.1667, 0.1667, 0.2548], ["H", 0.3333, 0.5, 0.2548], ["H", 0.5, 0.8333, 0.2548], ["H", 0.5, 0.3333, 0.2548], ["H", 0.6667, 0.6667, 0.2548], ["H", 0.8333, 0.0, 0.2548], ["H", 0.6667, 0.1667, 0.2548], ["H", 0.8333, 0.5, 0.2548], ["H", 0.0, 0.8333, 0.2548], ["H", 0.0, 0.3333, 0.2548], ["N", 0.9102, 0.6387, 0.9058], ["Tb", 0.1519, 0.9805, 0.6545], ["N", 0.4943, 0.7207, 0.6871], ["Tb", 0.6669, 0.1595, 0.9313], ["O", 0.8846, 0.4208, 0.673], ["N", 0.8369, 0.9446, 0.8555], ["O", 0.2551, 0.8349, 0.7803], ["Hf", 0.597, 0.7451, 0.7765], ["N", 0.4902, 0.9982, 0.634], ["Tb", 0.0168, 0.8463, 0.9333], ["N", 0.9362, 0.8824, 0.6801], ["O", 0.5103, 0.8459, 0.801], ["N", 0.3699, 0.3903, 0.715], ["O", 0.2598, 0.6483, 0.9088], ["Tb", 0.0804, 0.4352, 0.6524], ["N", 0.4888, 0.2449, 0.7658], ["O", 0.9123, 0.7249, 0.8229], ["O", 0.5343, 0.9165, 0.9138], ["Tb", 0.2028, 0.7434, 0.7361], ["Tb", 0.3992, 0.1254, 0.7234], ["O", 0.9397, 0.9972, 0.9109], ["O", 0.4306, 0.5697, 0.8081], ["N", 0.8664, 0.2156, 0.7971], ["Hf", 0.1474, 0.2217, 0.7166], ["O", 0.6916, 0.8596, 0.6295], ["O", 0.0751, 0.5421, 0.7944], ["Hf", 0.3506, 0.5742, 0.7136], ["O", 0.1662, 0.318, 0.626], ["Tb", 0.3888, 0.5023, 0.8585], ["Tb", 0.0102, 0.4982, 0.9155], ["O", 0.8103, 0.6609, 0.6286], ["O", 0.7401, 0.092, 0.6874], ["O", 0.8, 0.4186, 0.7491], ["O", 0.1511, 0.3778, 0.844], ["N", 0.3961, 0.6916, 0.7508], ["O", 0.6612, 0.5902, 0.7702], ["Tb", 0.026, 0.7154, 0.861], ["Tb", 0.5823, 0.9229, 0.7167], ["Hf", 0.9863, 0.3802, 0.8256], ["O", 0.7128, 0.837, 0.7371], ["O", 0.4859, 0.0023, 0.9646], ["Tb", 0.3342, 0.9984, 0.8172], ["O", 0.741, 0.6163, 0.6958], ["Hf", 0.2989, 0.6893, 0.8008], ["O", 0.5129, 0.7675, 0.8627], ["O", 0.8336, 0.6788, 0.9633], ["O", 0.9281, 0.2605, 0.9111], ["N", 0.1604, 0.0322, 0.8415], ["Tb", 0.6801, 0.5009, 0.9274], ["Tb", 0.898, 0.6023, 0.7824], ["O", 0.3508, 0.6776, 0.9643], ["Tb", 0.8808, 0.0497, 0.6586], ["Tb", 0.6524, 0.2006, 0.657], ["O", 0.3244, 0.1704, 0.6289], ["Hf", 0.949, 0.9243, 0.8239], ["N", 0.5965, 0.2878, 0.9015], ["O", 0.3613, 0.9135, 0.7086], ["N", 0.0791, 0.2634, 0.6803], ["O", 0.264, 0.321, 0.8949], ["Tb", 0.6824, 0.3052, 0.8548], ["O", 0.012, 0.0137, 0.626], ["O", 0.8483, 0.2011, 0.6288], ["Hf", 0.9873, 0.153, 0.9435], ["O", 0.0186, 0.0289, 0.7396], ["Tb", 0.3584, 0.1738, 0.8821], ["O", 0.4718, 0.3508, 0.8474], ["Tb", 0.0089, 0.1699, 0.874], ["N", 0.022, 0.0065, 0.9653], ["N", 0.8117, 0.1274, 0.9641], ["O", 0.4945, 0.4972, 0.6295], ["Tb", 0.6906, 0.8316, 0.894], ["O", 0.9318, 0.4862, 0.8555], ["Hf", 0.6788, 0.2395, 0.7781], ["N", 0.2893, 0.616, 0.6308], ["O", 0.0268, 0.2815, 0.741], ["O", 0.5543, 0.5938, 0.9032], ["O", 0.9867, 0.7292, 0.7388], ["N", 0.1287, 0.7788, 0.6347], ["Tb", 0.9167, 0.6362, 0.6648], ["N", 0.7995, 0.915, 0.7929], ["Tb", 0.698, 0.0096, 0.8266], ["Tb", 0.5142, 0.4072, 0.8], ["O", 0.8321, 0.2106, 0.8545], ["O", 0.5918, 0.2632, 0.7003], ["O", 0.1784, 0.5906, 0.6981], ["O", 0.182, 0.8322, 0.9645], ["O", 0.5774, 0.1376, 0.8152], ["Tb", 0.3239, 0.3301, 0.6582], ["N", 0.2497, 0.7589, 0.8398], ["O", 0.0033, 0.5063, 0.9623], ["O", 0.4534, 0.0398, 0.8618], ["O", 0.5073, 0.5001, 0.9631], ["N", 0.7061, 0.1096, 0.7477], ["Tb", 0.8606, 0.3032, 0.7152], ["O", 0.7319, 0.4182, 0.8078], ["N", 0.1682, 0.3303, 0.9612], ["O", 0.2512, 0.8985, 0.9067], ["Hf", 0.8751, 0.096, 0.7645], ["Tb", 0.3523, 0.7976, 0.6588], ["Tb", 0.6161, 0.452, 0.7284], ["O", 0.6723, 0.3594, 0.6273], ["Hf", 0.3422, 0.8318, 0.9384], ["O", 0.6691, 0.3292, 0.9629], ["Tb", 0.6389, 0.68, 0.6585], ["Hf", 0.8876, 0.83, 0.7214], ["O", 0.249, 0.1258, 0.6915], ["Tb", 0.3419, 0.4922, 0.9321], ["Hf", 0.3794, 0.8386, 0.8747]]}, "definitions": "The barrier for holes is the channel's valence edge less the insulator's, and that for electrons is the insulator's conduction edge less the channel's. By our own rule, the glass's valence edge passes over one filled level for every 20 anions, which in oxides usually puts it 0.2 to 0.7 eV under the highest, and with nitrogen can put it further. Its conduction edge passes over up to as many empty levels that are spread over fewer than ten atoms.", "run_times": ["r²SCAN and HSE06 on the channel's crystal in our DFT code (8 atoms): 8 s on 16 vCPUs (Intel Xeon).", "melt, quench and vibrations of the glass with PET-MAD, 6 runs (97 atoms): 1,606 to 2,038 s each on 4 vCPUs (AMD EPYC).", "r²SCAN relaxation of the glass in our DFT code, 6 runs (97 atoms): 397 to 690 s each on 16 vCPUs (AMD EPYC, Intel Xeon).", "levels of the glass in our DFT code, once with HSE06 and twice with dielectric-dependent PBE0, 6 runs (97 atoms): 275 to 906 s each on 16 vCPUs (AMD EPYC, Intel Xeon).", "melt and quench of the insulator on the channel with PET-MAD, 10 runs (276 atoms): 806 to 1,476 s each on 16 vCPUs (AMD EPYC, Intel Xeon).", "r²SCAN relaxation of the stack in our DFT code, 10 runs (372 atoms): 258 to 613 s each on 16 vCPUs (AMD EPYC, Intel Xeon)."]}